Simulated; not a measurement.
{"formula": "MoRuP2", "space_group": "P6_3/mmc", "property": "relaxed structure and formation energy", "method": {"name": "r²SCAN", "program": "dft", "known_error": "On compounds other than oxides and halides in our tests, it missed measured formation enthalpies by 0.06 eV per atom and volumes by 1.6% on average. Its competing phases and elements may have used any of our builds. Put on one zero, their energies agreed within 0.13 meV per atom in nine of ten, but about one magnetic run in fifty ended in another state."}, "notes": ["A learned potential took the relaxation's first steps, and DFT finished it. No distortion of lower symmetry was looked for, except any that an order of spins or orbitals brings, so the crystal may be unstable against one.", "The hull is built from a list of measured and predicted phases of these elements, in the same method. Most of those were relaxed by a learned potential and then loosely by DFT, which in a few left the potential's cell as it was.", "In our tests the cohesive energies of 22 transition metals missed by 0.4 eV per atom on average, and a compound carries its elements' errors in proportion.", "The states at the Fermi level are averaged over about 0.1 eV.", "The formation energy is relative to bcc Mo, hcp Ru and black P (measured enthalpies usually start from red P or else from white P, which lies higher).", "Our list of phases has no other structure of this formula, so none was compared."], "structure": {"cell": {"a": 3.34, "c": 11.811}, "sites": [["Mo", "2b", 0, 0, 0.25], ["Ru", "2a", 0, 0, 0], ["P", "4f", "1/3", "2/3", 0.1211]], "relaxed_in": "r²SCAN", "before_relaxation": {"source": "a calculated one from the Alexandria database", "space_group": "P6_3/mmc", "cell": {"a": 3.352, "c": 11.882}, "sites": [["Mo", "2b", 0, 0, 0.25], ["Ru", "2a", 0, 0, 0], ["P", "4f", "1/3", "2/3", 0.121]]}}, "values": {"formation_energy_eV_per_atom": -0.575, "energy_above_hull_meV_per_atom": 95, "cohesive_energy_eV_per_atom": 5.25, "band_gap_eV": 0.0, "states_at_fermi_level_per_eV_per_atom": 0.4, "unenhanced_sommerfeld_coefficient_mJ_per_K2_per_mol_of_atoms": 0.94, "density_g_per_cm3": 7.54, "volume_Å3_per_atom": 14.26, "magnetic_order": "none", "dimensions_of_bonding": 3, "is_polar": false, "nearest_neighbours_Å": {"Ru–P": 2.4, "Mo–P": 2.46}, "neighbours": {"Mo": "6 P at 2.46 Å, 2 Ru at 2.95 Å and 6 Mo at 3.34 Å [MoP₆ trigonal prism]", "Ru": "6 P at 2.40 Å and 2 Mo at 2.95 Å [RuP₆ octahedron]", "P": "3 Ru at 2.40 Å and 3 Mo at 2.46 Å"}, "shortest_distances_of_other_pairs_Å": {"Ru–Ru": 3.34}, "lowest_mixture_of_other_formulas": [{"formula": "MoP", "space_group": "P-6m2", "share_of_atoms": 0.5, "formation_energy_eV_per_atom": -0.709, "structure_is_from": "the Materials Project"}, {"formula": "RuP", "space_group": "Pnma", "share_of_atoms": 0.5, "formation_energy_eV_per_atom": -0.631, "structure_is_from": "the Materials Project"}], "energy_above_that_mixture_meV_per_atom": 95}, "notes_on_the_results": {"notes": ["Through its 6 P, Mo shares faces with 2 Ru, edges with 6 Mo, and corners with 12 Ru. Through its 6 P, Ru shares faces with 2 Mo, edges with 6 Ru, and corners with 12 Mo.", "No lower state came from starting with parallel or opposed spins. The first, coarse run had moments, which died in the relaxation."]}, "run_times": {"relaxation_and_ground_state": ["The learned potential PET-MAD, first guess at the structure, which DFT may not use (8 atoms): 12 s on 4 vCPUs (AMD EPYC).", "r²SCAN single point, 10 runs: from 3 s (8 atoms, 363 k-points, light settings) to 37 s (16 atoms, 242 k-points, spin-polarised, light settings) on 4 vCPUs, summing to 98 s.", "r²SCAN single point, 2 runs (16 atoms, 162 k-points, spin-polarised, light settings): 13 to 18 s each on 16 vCPUs (Intel Xeon).", "r²SCAN relaxation, 2 runs (8 atoms, 363 k-points, spin-polarised, 5 steps): 13 to 14 s each on 16 vCPUs (Intel Xeon).", "r²SCAN single point with band energies (8 atoms, 576 k-points, bands at 184 k-points): 19 s on 4 vCPUs (Intel Xeon).", "Together these used 24 vCPU-minutes."]}}